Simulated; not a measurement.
{"defect": "interstitial Si", "place": "7.0 Å into the Si from interface 1, the (001) interface of Si₀.₇₅Ge₀.₂₅ under Si", "stack": "Si₀.₇₅Ge₀.₂₅ on Si(001)", "series": ["interstitial Si in a stack of Si₀.₇₅Ge₀.₂₅ on Si(001), by its depth at interface 1, the (001) interface of Si₀.₇₅Ge₀.₂₅ under Si"], "model": "The clean cell has 240 atoms and is 12.2 × 12.2 Å in the plane. It repeats 17 Å of Si₀.₇₅Ge₀.₂₅ and 16 Å of Si, with no vacuum. The cell is a coherent (001) superlattice of 17 Å of Si₀.₇₅Ge₀.₂₅ and 16 Å of Si, with Si's r²SCAN lattice constant in the plane (a = 5.444 Å). The Si₀.₇₅Ge₀.₂₅ is compressed by 0.9%. The alloy is quasi-random, with nearly its mean composition in each plane, and its band edges are those of a small cell that was chosen to match larger random ones'. It was built from the ideal lattices, and r²SCAN relaxed its atoms and, with the alloy ordered, its period.", "method": "Plane-wave PAW DFT in our DFT code, with waves that fade out about a cutoff of 510 eV and end at 561, the one k-point (¼, ¼, ¼) and 0.01 eV of Gaussian smearing. The meta-GGA r²SCAN and the screened hybrid HSE06 each relaxed all the atoms, at a fixed lattice. The learned potential PET-MAD, which knows no charge, relaxed 68 starts near this site and proposed 26 forms. Rough neutral single points, and then the relaxed states' orbitals, suggested which charges could be stable with the Fermi level between about -0.3 and 1.1 eV on HSE06's scale below. No charge past ±4 was tried, nor past ±2 in a cell that differs from the clean one only by an O atom or an added H. r²SCAN relaxed the likeliest forms, and some that were built by rule, with the charge +4, +3, +2, +1, 0, −1 or −2. In each charge that it held, it also relaxed any new form among the lowest two that another learned potential found from those forms and 32 or more distortions. That search had two rounds, whose starts and forms are counted together, repeats included. The second had more and other distortions, and handed up to twice as many forms to r²SCAN. HSE06 relaxed the lowest of them and further starts, with the charge +2, +1, 0, −1 or −2. Each charge's lowest state was then solved again, in every functional, with a free spin and a search for lower electronic states. A charge counts only if it stays at the defect. Its periodic images are removed by this study's own solution of Komsa and Pasquarello's model, with a Gaussian charge and a fitted dipole between layers of calculated permittivity, lined up at the far atoms. As a check, HSE06 relaxed each state again in a cell of twice the area, without that search. A layer's band edges are calculated apart, in the same functional on a k-mesh, and lined up by the potential at its inner atoms. They are the bulk material's, and lack a thin layer's confinement, though a monolayer's are those of the lone sheet. A crystal's have r²SCAN's shift from spin–orbit coupling, which nothing else has, and a glass's lie in the tails of its bands. No energy has vibrations or temperature.", "known_errors": "Against 10 measured levels of dangling bonds at Si and SiC under SiO₂, HSE06 was 0.58 eV off on average (28% of the gap). That failed our check, as it did no better between like cases than predicting no change. On Si its +1/0 levels were on average 0.31 eV too low (28%), and its 0/−1 levels 0.13 eV too high (12%). On SiC those of a C adatom over a second-layer C, which may not be the measured centre, were 2.01 eV too high (62%). Against 46 measured levels of main-group defects in bulk crystals, placed in the middle of such stacks' channels, HSE06 gave a value for 43, and was 0.13 eV off on average (7% of the gap). That missed our marks, but beat predicting no change between like cases. Against 24 measured levels of transition metals placed likewise, HSE06 was 0.18 eV off on average (13% of the gap). That passed our check. Against 7 measured valence offsets of heterojunctions, HSE06 was 0.12 eV off on average (23% of their size). That missed our marks, but beat predicting no change between like cases. HSE06's isotropic hyperfine couplings were a median of 22% from 9 measured ones. That missed our marks, but beat predicting no change between like cases. This stack's HSE06 barrier for holes from Si₀.₇₅Ge₀.₂₅ into Si, as a mean over its interfaces, is 0.04 eV (21%) over the median of 4 laboratories' measurements. A 4×4 k-mesh moved r²SCAN's formation energies of seven defects by up to 0.03 eV (about 1%) in a stack on Si that is 12 Å wide, and a Si vacancy's by 0.18 eV (about 5%) in one of 11 Å. The search for forms had one round unless the method says two, and it can miss a lower one, above all in a glass. After one round, a harder search put some charge over 0.1 eV lower in r²SCAN in 18 of 70 random defects, by 0.55 eV on average (19% of those formation energies) and up to 1.3. After two, a third round did so in 8 of 50 others, by 0.47 eV on average (23% of those formation energies) and up to 1.0. A state with fewer than two unpaired electrons had our DFT code's light search for lower electronic states, and its standard one lowered none of 180 such states. In 139 defects, VASP's r²SCAN levels on the same structures differed by 0.02 eV on average (0.8% of the first layer's HSE06 gap).", "notes": ["In charge 0 the atoms ended in different forms in HSE06 and r²SCAN, so part of their difference is one of structure.", "In HSE06's charge +2 the added atom has pushed one of the stack's own over 2 Å away. The place given is the added atom's, and the trap may lie several Å from it."], "conventions": "Edges, levels and orbitals count from each functional's own valence edge of Si₀.₇₅Ge₀.₂₅, where that layer comes nearest to the defect. A formation energy has the Fermi level there, and exchanges atoms with Si. A solid element has its r²SCAN structure, a dense k-mesh, and no spin unless it's Cr, Mn, Fe, Co or Ni. Atoms keep their numbers in the clean stack. The near atoms' places count from the defect's centre, with z across the layers. Each is at its periodic image nearest that, so a bond may cross the cell's edge. An IAO charge is an atom's charge in our DFT code's intrinsic atomic orbitals. A distortion includes any shift of whole layers against each other, which so small a cell can exaggerate.", "band_edges_eV": {"HSE06": {"Si₀.₇₅Ge₀.₂₅": {"valence": 0.0, "conduction": 0.91}, "Si": {"valence": -0.26, "conduction": 0.86}}, "HISS": {"Si₀.₇₅Ge₀.₂₅": {"valence": 0.0, "conduction": 1.17}, "Si": {"valence": -0.28, "conduction": 1.12}}, "TASK": {"Si₀.₇₅Ge₀.₂₅": {"valence": 0.0, "conduction": 0.83}, "Si": {"valence": -0.25, "conduction": 0.75}}, "r²SCAN": {"Si₀.₇₅Ge₀.₂₅": {"valence": 0.0, "conduction": 0.57}, "Si": {"valence": -0.24, "conduction": 0.52}}, "G₀W₀ from HSE06, in the bulk crystal, on HSE06's scale, with no like correction to the defect's levels": {"known_error": "G₀W₀'s edges aren't shown to be better than the hybrids'. It has no vertex terms or vibrations, its gap of Si is 1.41 eV, or 26% over the 1.12 measured at room temperature, and a start from r²SCAN made seven crystals' gaps 6 to 15% narrower.", "Si₀.₇₅Ge₀.₂₅": {"valence": -0.55, "conduction": 0.62}, "Si": {"valence": -0.81, "conduction": 0.6}}}, "lowest held charges as the Fermi level rises through the gap of Si₀.₇₅Ge₀.₂₅": {"HSE06": ["+2", "0", "−1"], "HISS": ["+2", "0", "−1"], "TASK": ["+2", "+1", "0", "−1"], "r²SCAN": ["+2", "+1", "0", "−1"]}, "charge_transition_levels": [{"charges": "+2/+1", "eV": {"HSE06": 0.43, "HISS": 0.56, "TASK": 0.26, "r²SCAN": 0.19}, "against Si₀.₇₅Ge₀.₂₅": {"in the gap": ["HSE06", "HISS", "TASK", "r²SCAN"]}, "in_HSE06": {"both_charges_can_be_the_lowest": false, "mass_weighted_distortion_angstrom_root_u": 20.2, "note": "The two charges differ in their bonds, so the distortion and any relaxation energy include that rebonding, which may have a barrier.", "from the edges of Si₀.₇₅Ge₀.₂₅, eV": {"over_valence": 0.43, "under_conduction": 0.48}, "from the edges of Si, eV": {"over_valence": 0.69, "under_conduction": 0.44}, "at the fixed atoms of charge +1": {"vertical_level_eV": 0.07, "relaxation_energy_eV": 0.36}, "eV in a cell of twice the area": 0.42}}, {"charges": "+2/0", "eV": {"HSE06": 0.37, "HISS": 0.52, "TASK": 0.26, "r²SCAN": 0.2}, "against Si₀.₇₅Ge₀.₂₅": {"in the gap": ["HSE06", "HISS", "TASK", "r²SCAN"]}, "in_HSE06": {"both_charges_can_be_the_lowest": true, "mass_weighted_distortion_angstrom_root_u": 14.0, "note": "The two charges differ in their bonds, so the distortion and any relaxation energy include that rebonding, which may have a barrier.", "from the edges of Si₀.₇₅Ge₀.₂₅, eV": {"over_valence": 0.37, "under_conduction": 0.54}, "from the edges of Si, eV": {"over_valence": 0.63, "under_conduction": 0.49}, "eV in a cell of twice the area": 0.37}}, {"charges": "+1/0", "eV": {"HSE06": 0.32, "HISS": 0.48, "TASK": 0.27, "r²SCAN": 0.21}, "against Si₀.₇₅Ge₀.₂₅": {"in the gap": ["HSE06", "HISS", "TASK", "r²SCAN"]}, "in_HSE06": {"both_charges_can_be_the_lowest": false, "mass_weighted_distortion_angstrom_root_u": 8.7, "note": "The two charges differ in their bonds, so the distortion and any relaxation energy include that rebonding, which may have a barrier.", "from the edges of Si₀.₇₅Ge₀.₂₅, eV": {"over_valence": 0.32, "under_conduction": 0.59}, "from the edges of Si, eV": {"over_valence": 0.58, "under_conduction": 0.55}, "at the fixed atoms of charge +1": {"vertical_level_eV": 0.65, "relaxation_energy_eV": 0.34}, "at the fixed atoms of charge 0": {"vertical_level_eV": -0.23, "relaxation_energy_eV": 0.55}, "eV in a cell of twice the area": 0.32}}, {"charges": "0/−1", "eV": {"HSE06": 0.8, "HISS": 1.05, "TASK": 0.66, "r²SCAN": 0.54}, "against Si₀.₇₅Ge₀.₂₅": {"in the gap": ["HSE06", "HISS", "TASK", "r²SCAN"]}, "in_HSE06": {"both_charges_can_be_the_lowest": true, "mass_weighted_distortion_angstrom_root_u": 15.5, "note": "The two charges differ in their bonds, so the distortion and any relaxation energy include that rebonding, which may have a barrier.", "from the edges of Si₀.₇₅Ge₀.₂₅, eV": {"over_valence": 0.8, "under_conduction": 0.11}, "from the edges of Si, eV": {"over_valence": 1.07, "under_conduction": 0.06}, "at the fixed atoms of charge 0": {"vertical_level_eV": 0.84, "relaxation_energy_eV": 0.04}, "at the fixed atoms of charge −1": {"vertical_level_eV": 0.74, "relaxation_energy_eV": 0.06}, "eV in a cell of twice the area": 0.82}}], "U = E(q+1) + E(q−1) − 2E(q), in eV, by q": {"+1": {"HSE06": -0.11, "HISS": -0.08, "TASK": 0.01, "r²SCAN": 0.02}, "0": {"HSE06": 0.48, "HISS": 0.57, "TASK": 0.39, "r²SCAN": 0.32}}, "charge_states": [{"charge": "+2", "formation_energy_eV": {"HSE06": 3.39, "HISS": 3.54, "r²SCAN": 3.72}, "in_HSE06": {"net_spin_moment_mu_B": 0, "atoms": [{"atom": "Si241", "bonds_angstrom": {"Si190": 2.364, "Si170": 2.425, "Si185": 2.427, "Si165": 2.427, "Si180": 2.467}, "iao_charge": 0.02}, {"atom": "Si165", "bonds_angstrom": {"Si156": 2.361, "Si171": 2.361, "Si155": 2.426, "Si241": 2.427}, "bond_angles_degrees": [107.9, 108.1, 108.4, 108.5, 111.6, 112.4], "iao_charge": 0.02, "iao_charge_in_the_clean_stack": 0.0}, {"atom": "Si180", "bonds_angstrom": {"Si241": 2.467, "Si175": 2.467, "Si160": 2.469, "Si155": 2.469}, "bond_angles_degrees": [109.1, 109.5, 109.5, 109.5, 109.6, 109.6], "iao_charge": 0.3, "iao_charge_in_the_clean_stack": 0.0}, {"atom": "Si170", "bonds_angstrom": {"Si172": 2.359, "Si152": 2.36, "Si241": 2.425, "Si160": 2.425}, "bond_angles_degrees": [107.9, 108.1, 108.2, 108.4, 111.8, 112.4], "iao_charge": 0.02, "iao_charge_in_the_clean_stack": 0.0}, {"atom": "Si185", "bonds_angstrom": {"Si195": 2.36, "Si200": 2.36, "Si175": 2.426, "Si241": 2.427}, "bond_angles_degrees": [108.2, 108.2, 108.4, 108.4, 111.4, 112.3], "iao_charge": 0.02, "iao_charge_in_the_clean_stack": 0.0}, {"atom": "Si190", "bonds_angstrom": {"Si192": 2.35, "Si173": 2.35, "Si196": 2.35, "Si241": 2.364}, "bond_angles_degrees": [106.9, 107.0, 107.2, 111.7, 111.8, 111.9], "iao_charge": 0.0, "iao_charge_in_the_clean_stack": 0.0}], "new_bonds_angstrom": {"Si155–Si180": 2.47, "Si160–Si180": 2.47, "Si165–Si241": 2.43, "Si170–Si241": 2.42, "Si175–Si180": 2.47, "Si180–Si241": 2.47, "Si185–Si241": 2.43, "Si190–Si241": 2.36}, "broken_bonds_angstrom": {"Si165–Si180": 2.77, "Si170–Si180": 2.77, "Si180–Si185": 2.78, "Si180–Si190": 4.83}, "largest_move_of_a_host_atom_angstrom": {"within 5 Å": 2.36, "beyond": 0.12}, "included_correction_for_periodic_images_eV": 0.16, "near_atoms_angstrom": {"Si165": [-0.99, -0.4, -0.85], "Si171": [-1.62, 1.4, 0.53], "Si241": [-0.32, -2.24, 0.58], "Si156": [0.84, 0.17, -2.23], "Si181": [0.22, 2.0, 1.88], "Si166": [2.65, 0.78, -0.84], "Si190": [1.51, -1.63, 1.95], "Si176": [2.04, 2.6, 0.52], "Si196": [0.82, 0.19, 3.26], "Si173": [3.28, -1.04, 0.51], "Si180": [-2.23, -2.88, -0.85], "Si155": [-2.87, -0.97, -2.28], "Si169": [-2.23, 3.2, -0.86], "Si188": [-3.44, 0.78, 1.89], "Si141": [0.22, 1.99, -3.59], "Si185": [-2.23, -2.88, 1.93], "Si170": [0.25, -4.12, -0.85], "Si195": [-2.84, -1.03, 3.26], "Si152": [2.06, -3.48, -2.23], "Si192": [2.04, -3.51, 3.26], "Si175": [-4.14, -3.52, 0.58], "Si160": [-1.59, -4.79, -2.28], "Si200": [-1.61, -4.73, 3.26], "Si172": [0.82, -5.95, 0.53]}}, "change of HSE06's formation energy in a cell of twice the area, eV": 0.02}, {"charge": "+1", "formation_energy_eV": {"HSE06": 3.82, "HISS": 4.1, "r²SCAN": 3.91}, "in_HSE06": {"net_spin_moment_mu_B": 1, "atoms": [{"atom": "Si241", "bonds_angstrom": {"Si166": 2.417, "Si165": 2.418, "Si181": 2.421, "Si176": 2.518, "Si171": 2.518, "Si156": 2.525}, "iao_charge": 0.05}], "new_bonds_angstrom": {"Si156–Si241": 2.52, "Si165–Si241": 2.42, "Si166–Si241": 2.42, "Si171–Si241": 2.52, "Si176–Si241": 2.52, "Si181–Si241": 2.42}, "largest_move_of_a_host_atom_angstrom": {"within 5 Å": 0.18, "beyond": 0.05}, "hirshfeld_spins": {"Si241": 0.21, "Si181": 0.06, "Si166": 0.05, "Si165": 0.05}, "hyperfine_couplings_MHz": [{"atom": "Si241", "isotope": "Si-29", "isotropic": -98.5, "principal_values": [-164.2, -65.8, -65.6]}, {"atom": "Si181", "isotope": "Si-29", "isotropic": -47.1, "principal_values": [-55.8, -43.1, -42.5]}, {"atom": "Si166", "isotope": "Si-29", "isotropic": -48.0, "principal_values": [-55.6, -44.5, -43.9]}, {"atom": "Si165", "isotope": "Si-29", "isotropic": -45.5, "principal_values": [-53.1, -41.9, -41.4]}], "localised_orbitals": [{"eV": 0.06, "spin": "up", "filling": 1.0, "share_on_the_near_atoms": 0.62, "largest_shares": {"Si241": 0.2, "Si181": 0.05, "Si165": 0.05, "Si166": 0.05}}], "included_correction_for_periodic_images_eV": 0.04, "near_atoms_angstrom": {"Si241": [0.69, 0.53, 0.24], "Si165": [-1.13, -0.55, -0.92], "Si171": [-1.65, 1.41, 0.5], "Si156": [0.82, 0.17, -2.26], "Si180": [-0.43, -2.31, 0.51], "Si190": [1.41, -1.64, 1.85], "Si181": [0.17, 2.08, 2.02], "Si166": [2.8, 0.76, -0.92], "Si176": [2.04, 2.64, 0.5], "Si196": [0.81, 0.17, 3.28], "Si173": [3.29, -1.08, 0.51], "Si155": [-2.95, -1.1, -2.3], "Si169": [-2.22, 3.23, -0.87], "Si188": [-3.46, 0.76, 1.9], "Si185": [-2.25, -2.89, 1.89], "Si141": [0.2, 2.01, -3.59], "Si170": [0.2, -4.12, -0.86]}}, "change of HSE06's formation energy in a cell of twice the area, eV": 0.01}, {"charge": "0", "formation_energy_eV": {"HSE06": 4.14, "HISS": 4.58, "r²SCAN": 4.13}, "in_HSE06": {"net_spin_moment_mu_B": 0, "atoms": [{"atom": "Si241", "bonds_angstrom": {"Si171": 2.326, "Si165": 2.393, "Si180": 2.486, "Si156": 2.489}, "bond_angles_degrees": [61.1, 61.2, 110.6, 112.5, 117.5, 117.9], "iao_charge": -0.05}, {"atom": "Si165", "bonds_angstrom": {"Si155": 2.326, "Si241": 2.393, "Si156": 2.484, "Si180": 2.486}, "bond_angles_degrees": [61.2, 61.3, 110.7, 112.7, 117.6, 117.9], "iao_charge": -0.05, "iao_charge_in_the_clean_stack": 0.0}, {"atom": "Si171", "bonds_angstrom": {"Si241": 2.326, "Si169": 2.34, "Si188": 2.341, "Si181": 2.354}, "bond_angles_degrees": [76.3, 112.1, 112.1, 112.5, 118.8, 119.3], "iao_charge": -0.04, "iao_charge_in_the_clean_stack": 0.0}], "new_bonds_angstrom": {"Si156–Si241": 2.49, "Si165–Si241": 2.39, "Si171–Si241": 2.33, "Si180–Si241": 2.49}, "broken_bonds_angstrom": {"Si165–Si171": 3.92}, "largest_move_of_a_host_atom_angstrom": {"within 5 Å": 1.38, "beyond": 0.15}, "included_correction_for_periodic_images_eV": 0.0, "near_atoms_angstrom": {"Si241": [0.0, 0.0, 0.0], "Si171": [-1.64, 1.52, 0.63], "Si165": [-0.76, -1.52, -1.69], "Si180": [-0.35, -2.39, 0.6], "Si156": [0.94, 0.19, -2.3], "Si181": [0.2, 2.11, 1.97], "Si166": [2.67, 0.78, -0.81], "Si190": [1.46, -1.63, 1.91], "Si176": [2.03, 2.61, 0.55], "Si196": [0.82, 0.21, 3.25], "Si173": [3.27, -1.07, 0.51], "Si155": [-2.96, -1.13, -2.32], "Si169": [-2.23, 3.23, -0.86], "Si188": [-3.46, 0.78, 1.91], "Si185": [-2.26, -2.86, 1.89], "Si141": [0.18, 2.0, -3.58], "Si170": [0.2, -4.13, -0.88]}}, "change of HSE06's formation energy in a cell of twice the area, eV": 0.01, "higher_forms_without_the_electronic_search": {"HSE06": [{"eV_higher": 0.15, "net_spin_moment_mu_B": 0, "new_bonds_angstrom": {"Si156–Si241": 2.38, "Si165–Si241": 2.39, "Si166–Si241": 2.39, "Si171–Si241": 2.38, "Si176–Si241": 2.38, "Si181–Si241": 2.39}}], "r²SCAN": [{"eV_higher": 0.04, "net_spin_moment_mu_B": 0, "new_bonds_angstrom": {"Si156–Si241": 2.48, "Si165–Si241": 2.38, "Si171–Si241": 2.32, "Si180–Si241": 2.48}, "broken_bonds_angstrom": {"Si165–Si171": 3.92}}]}}, {"charge": "−1", "formation_energy_eV": {"HSE06": 4.94, "HISS": 5.63, "r²SCAN": 4.66}, "in_HSE06": {"net_spin_moment_mu_B": 1, "atoms": [{"atom": "Si241", "bonds_angstrom": {"Si190": 2.294, "Si180": 2.436, "Si165": 2.453, "Si170": 2.461}, "bond_angles_degrees": [60.4, 60.7, 108.4, 112.3, 118.6, 118.6], "iao_charge": -0.14}, {"atom": "Si180", "bonds_angstrom": {"Si185": 2.294, "Si241": 2.436, "Si170": 2.462, "Si165": 2.47}, "bond_angles_degrees": [60.0, 60.3, 107.8, 112.3, 118.4, 118.9], "iao_charge": -0.14, "iao_charge_in_the_clean_stack": 0.0}, {"atom": "Si190", "bonds_angstrom": {"Si241": 2.294, "Si192": 2.337, "Si196": 2.337, "Si173": 2.354}, "bond_angles_degrees": [75.3, 112.3, 112.6, 112.9, 118.8, 119.0], "iao_charge": -0.03, "iao_charge_in_the_clean_stack": 0.0}], "new_bonds_angstrom": {"Si165–Si241": 2.45, "Si170–Si241": 2.46, "Si180–Si241": 2.44, "Si190–Si241": 2.29}, "broken_bonds_angstrom": {"Si180–Si190": 3.93}, "largest_move_of_a_host_atom_angstrom": {"within 5 Å": 1.38, "beyond": 0.13}, "hirshfeld_spins": {"Si180": 0.12, "Si241": 0.11, "Si165": 0.04, "Si170": 0.03}, "hyperfine_couplings_MHz": [{"atom": "Si155", "isotope": "Si-29", "isotropic": -96.0, "principal_values": [-100.9, -94.1, -93.2]}, {"atom": "Si156", "isotope": "Si-29", "isotropic": -91.5, "principal_values": [-97.1, -89.2, -88.1]}, {"atom": "Si180", "isotope": "Si-29", "isotropic": -18.7, "principal_values": [-56.5, -0.1, 0.7]}, {"atom": "Si241", "isotope": "Si-29", "isotropic": -16.7, "principal_values": [-52.8, 1.0, 1.9]}], "localised_orbitals": [{"eV": 0.76, "spin": "up", "filling": 1.0, "share_on_the_near_atoms": 0.48, "largest_shares": {"Si180": 0.11, "Si241": 0.1, "Si165": 0.04, "Si170": 0.03}}], "included_correction_for_periodic_images_eV": 0.04, "near_atoms_angstrom": {"Si165": [-1.02, -0.38, -0.92], "Si241": [0.75, -1.89, -0.14], "Si171": [-1.59, 1.38, 0.53], "Si156": [0.85, 0.19, -2.24], "Si181": [0.24, 2.0, 1.87], "Si166": [2.66, 0.77, -0.84], "Si190": [1.57, -1.61, 1.98], "Si180": [-1.56, -2.66, -0.14], "Si176": [2.05, 2.61, 0.5], "Si196": [0.82, 0.19, 3.26], "Si173": [3.36, -1.02, 0.56], "Si155": [-2.86, -1.06, -2.23], "Si188": [-3.41, 0.78, 1.88], "Si169": [-2.22, 3.19, -0.86], "Si141": [0.23, 2.01, -3.61], "Si170": [0.22, -4.16, -0.92], "Si185": [-2.38, -2.94, 1.98], "Si192": [2.04, -3.51, 3.26]}}, "change of HSE06's formation energy in a cell of twice the area, eV": 0.03, "higher_forms_without_the_electronic_search": {"r²SCAN": [{"eV_higher": 0.04, "net_spin_moment_mu_B": 1, "new_bonds_angstrom": {"Si173–Si241": 2.28, "Si180–Si241": 2.45, "Si190–Si241": 2.42, "Si192–Si241": 2.45}, "broken_bonds_angstrom": {"Si173–Si190": 3.92}}]}}], "charges_tried_and_not_held": {"HSE06": {"−2": "an electron lay in the stack's own empty states, wholly or in part"}, "r²SCAN": {"+4": "a hole lay in the stack's own filled states, wholly or in part", "+3": "a hole lay in the stack's own filled states, wholly or in part", "−2": "an electron lay in the stack's own empty states, wholly or in part"}}, "agreement_of_the_functionals": {"formation_energies_of_one_sign": "4 of 4"}, "run_times": ["r²SCAN relaxation in our DFT code (240 atoms): 38 s on 16 vCPUs (AMD EPYC).", "search of the defect's forms with the learned potential PET-MAD, 2 runs (241 atoms): 176 to 327 s each on 16 vCPUs (AMD EPYC, Intel Xeon).", "r²SCAN single point with a search for lower states in our DFT code (240 atoms): 121 s on 16 vCPUs (AMD EPYC).", "r²SCAN rough single points on the proposed forms in our DFT code, 7 runs (241 atoms): 30 to 190 s each on 16 vCPUs (AMD EPYC 9755, Intel Xeon 6975P-C).", "r²SCAN relaxation in our DFT code, 37 runs (240 to 241 atoms): 9 to 22 s each on one H100.", "relaxations with a learned potential, and not DFT, 8 runs (241 atoms): 6 to 16 s each on one shared H100.", "r²SCAN single point with a search for lower states in our DFT code, 4 runs (241 atoms): 11 to 16 s each on one H100.", "HSE06 relaxation in our DFT code, 2 runs (240 to 480 atoms): 15 to 34 s each on one H200.", "HSE06 single point with a search for lower states in our DFT code (240 atoms): 36 s on one H200.", "HSE06 relaxation in our DFT code, 17 runs (241 to 481 atoms): 17 to 99 s each on one H100.", "HSE06 single point with a search for lower states in our DFT code, 10 runs (241 atoms): 36 to 91 s each on one H100.", "HISS single point with a search for lower states in our DFT code, 4 runs (241 atoms): 49 to 58 s each on one H100.", "HISS single point with a search for lower states in our DFT code (240 atoms): 59 s on one H200.", "TASK single point with a search for lower states in our DFT code, 4 runs (241 atoms): 11 to 16 s each on one H100.", "TASK single point with a search for lower states in our DFT code (240 atoms): 140 s on 16 vCPUs (AMD EPYC)."]}